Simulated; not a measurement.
{"formula": "C8H11N5O4", "space_group": "P-1", "property": "Bader charges", "method": {"name": "r²SCAN+rVV10, with Bader's analysis of the density", "program": "our DFT code", "known_error": "In our tests on over 100 crystals, our DFT code's and VASP's mean charges of an element differed by 0.01 e in the median, and by about 0.3 e at most, in perchlorates, where our DFT code's match a calculation with all the electrons."}, "notes": ["Sites are numbered by element in the order of the structure's list, and are given only where an element's atoms differ by 0.05 e or more.", "A Bader charge is not an oxidation state: in a salt it's usually smaller, and in an alloy it also counts how the atoms share the space.", "Our own script averages the atoms' charges, and gives any maximum of the density on a bond between two like atoms of a non-metal or metalloid to those atoms.", "The remaining notes are on the crystal's structure and ground state.", "In a crystal of molecules, the gap in r²SCAN+rVV10 was typically 35 to 45% narrower than by G₀W₀ in our tests."], "values": {"mean_charges_e": {"C": 0.99, "H": 0.34, "O": -1.25, "N": -1.33}, "charges_of_unlike_sites_e": {"C1": -0.04, "C2": 1.71, "C3": -0.04, "C4": 1.67, "C5": 1.75, "C6": -0.03, "C7": 1.21, "C8": 1.69, "H1": 0.11, "H2": 0.66, "H3": 0.09, "H4": 0.53, "H5": 0.08, "H6": 0.56, "H7": 0.51, "H8": 0.1, "H9": 0.06, "H10": 0.49, "H11": 0.5, "N1": -1.36, "N2": -1.38, "N3": -1.31, "N4": -1.27, "N5": -1.32}, "mean_basin_volumes_Å3": {"C": 7.0, "H": 4.0, "O": 17.0, "N": 15.1}}, "structure": {"cell": {"a": 6.954, "b": 8.035, "c": 9.047, "alpha": 97.55, "beta": 99.72, "gamma": 94.16}, "sites": [["C", "2i", -0.0099, 0.0799, 0.189], ["C", "2i", 0.0827, 0.7596, 0.8519], ["C", "2i", 0.0931, 0.0473, 0.3193], ["C", "2i", 0.1592, 0.1557, 0.4673], ["C", "2i", 0.3071, 0.3386, 0.9711], ["C", "2i", 0.3305, 0.6209, 0.3312], ["C", "2i", 0.3544, 0.4705, 0.2245], ["C", "2i", 0.4493, 0.2099, 0.1652], ["H", "2i", 0.0405, 0.0239, 0.9033], ["H", "2i", 0.0111, 0.3334, 0.3941], ["H", "2i", 0.138, 0.9211, 0.321], ["H", "2i", 0.1836, 0.4507, 0.7928], ["H", "2i", 0.1757, 0.6218, 0.3405], ["H", "2i", 0.2264, 0.5812, 0.0388], ["H", "2i", 0.2604, 0.2491, 0.7456], ["H", "2i", 0.4166, 0.6177, 0.4429], ["H", "2i", 0.3744, 0.736, 0.2883], ["H", "2i", 0.4176, 0.9232, 0.6769], ["H", "2i", 0.4508, 0.0216, 0.8654], ["O", "2i", 0.0821, 0.6357, 0.7479], ["O", "2i", 0.0948, 0.3036, 0.4938], ["O", "2i", 0.1403, 0.7546, 0.99], ["O", "2i", 0.2697, 0.1009, 0.5674], ["N", "2i", 0.2442, 0.3458, 0.8266], ["N", "2i", 0.2884, 0.4738, 0.0751], ["N", "2i", 0.389, 0.2046, 0.0152], ["N", "2i", 0.4342, 0.3413, 0.2737], ["N", "2i", 0.4702, 0.9223, 0.7879]], "relaxed_in": "r²SCAN+rVV10", "starting_structure": "a measured one from the Crystallography Open Database"}, "ground_state": {"method": "r²SCAN+rVV10", "program": "our DFT code", "energy_above_hull_meV_per_atom": 133, "magnetic_order": "none"}, "notes_on_the_results": {"notes": ["The remaining notes are on the crystal's structure and ground state.", "Its volume ends 8% smaller than in the measured structure from which it began. The calculation leaves out thermal and zero-point expansion."]}, "run_times": {"this_property": ["Our DFT code, r²SCAN+rVV10 single point with Bader charges (56 atoms, 80 k-points): 37 s on 16 vCPUs (AMD EPYC)."]}}